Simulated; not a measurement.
{"formula": "Fe3W(PO4)6", "space_group": "R3", "property": "plasma frequency and Fermi velocity", "method": {"name": "r²SCAN+U (U = 2.5 eV on Fe and 3 eV on W)", "program": "The DFT code and BoltzTraP2 26.3.1", "known_error": "In our tests on 28 metals, its plasma frequencies missed the measured ones by 13% in the median and were mostly too high, most of all in the magnets Fe and FeSn, at 1.7 and 2.6 times the measured."}, "notes": ["BoltzTraP2 interpolated the bands from 226 irreducible k-points. The sums over the Fermi surface are at 300 K, without spin–orbit coupling. The plasma frequency is Drude's, unscreened. All electrons are taken to have one mean free path λ, which isn't calculated. Correlations that make electrons heavier are left out.", "These figures depend on the U, and this method can leave a real Mott insulator metallic.", "These are the figures of the magnetic order that is given, and can change much with that order.", "The remaining notes are on the crystal's structure and ground state.", "r²SCAN+U can choose the wrong magnetic order, or give one to a crystal that really has none."], "caution": "Some of these results are doubtful; see the notes after them.", "structure": {"cell": {"a": 8.485, "c": 21.909}, "sites": [["Fe", "3a", 0, 0, 0], ["Fe", "3a", 0, 0, 0.2186], ["Fe", "3a", 0, 0, 0.5057], ["W", "3a", 0, 0, 0.7196], ["P", "9b", 0.0031, 0.2845, 0.1115], ["P", "9b", -0.0013, 0.7152, 0.6084], ["O", "9b", -0.0077, 0.1788, 0.7686], ["O", "9b", 0.0681, 0.8525, 0.5562], ["O", "9b", 0.0058, 0.1916, 0.0529], ["O", "9b", 0.0862, 0.8605, 0.2674], ["O", "9b", 0.1864, 0.4537, 0.1202], ["O", "9b", 0.1513, 0.6656, 0.335], ["O", "9b", 0.1793, 0.4507, 0.8317], ["O", "9b", 0.1333, 0.6487, 0.6157]], "relaxed_in": "r²SCAN+U (U = 2.5 eV on Fe and 3 eV on W)", "starting_structure": "a calculated one from the Materials Project"}, "values": {"plasma_frequency_eV": 0.63, "rms_fermi_velocity_1e5_m_per_s": 1.11, "resistivity_times_mean_free_path_1e-16_ohm_m2": 152, "lowest_plasma_frequency_eV": 0.29, "highest_plasma_frequency_eV": 1.0, "resistivity_times_mean_free_path_along_best_axis_1e-16_ohm_m2": 61.6, "resistivity_times_mean_free_path_along_worst_axis_1e-16_ohm_m2": 568, "spin_polarisation_of_current_percent": -100}, "ground_state": {"method": "r²SCAN+U", "program": "dft", "energy_above_hull_meV_per_atom": 83, "magnetic_order": "ferrimagnetic"}, "notes_on_the_results": {"notes": ["The plasma frequency is 0.29 eV in the ab plane and 1.00 along c, with a root mean square of 0.63.", "The resistivity times λ is 568 × 10⁻¹⁶ Ω m² in the ab plane and 61.6 along c, with a harmonic mean of 152.", "The mean plasma frequency is 0.00 eV for the majority spin and 0.63 eV for the minority spin, which add in squares. In these sums the two spins have 0.00 and 0.16 states per eV and atom. With one relaxation time, the current's spin polarisation is 100%, in favour of the minority spin.", "Its free electrons move almost only along one direction. Such a metal often opens a gap by a Peierls distortion, which needs a larger cell or less symmetry than the relaxation allows.", "The remaining notes are on the crystal's structure and ground state.", "The Fe ions lie on a symmetry axis and, by a rough count from the net moment, may have their d level partly filled, and no run started from a Jahn–Teller distortion that alternates from ion to ion. So r²SCAN+U could have missed a gap that needs such a distortion, or an order of the orbitals or charges.", "The ground state's Fermi level lies about 0.4 eV below a gap of about 2.2 eV, with 3 holes between them for every 34 atoms.", "The crystal comes out as a metal with its U, which suits insulators: a U favours moments, and an order of charges or orbitals that would open a gap can be missed."]}, "run_times": {"this_property": ["r²SCAN+U single point with band energies, 5 runs (34 atoms, 6×6×6 k-mesh, spin-polarised): from 87 s (bands at 35 k-points) to 4.3 min (bands at 320 k-points) on 16 vCPUs (AMD EPYC), summing to 14 min.", "BoltzTraP2, band interpolation and Boltzmann transport, 3 runs (34 atoms, 12 bands): from 4 s (35 irreducible k-points) to 6 s (226 irreducible k-points) on 4 vCPUs (Intel Xeon), summing to 16 s.", "Together these used 3.7 vCPU-hours."]}}